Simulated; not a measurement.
{"formula": "Ce3HfO7", "space_group": "Cmcm", "property": "orbital make-up of the electronic states", "method": {"name": "r²SCAN+U (U = 1 eV on Ce), with Löwdin's projections of the states", "program": "dft", "known_error": "We haven't tested it with a U on an f shell, and without a U another choice of orbitals often changes a share by 10 to 60% of itself, and typically moves a centre by 0.1 eV, or by 0.3 for an early metal's d and 0.7 for a metal's p."}, "notes": ["The DFT code projects the states on free atoms' orbitals, made orthogonal by Löwdin's method, and our own script averages over energy, so counts and shares are approximate.", "A shell's centre is the mean energy of the middle 80% of its filled states, over all its element's atoms, and its marks are the means around their 10% and 90% points. Its count includes its share of the bonds, so a formally empty shell has one too.", "What a shell has below the lowest energy that is counted, as in the 2s bands of N, O and F, is left out, so its count can be short.", "Energies are from the Fermi level, and states are counted down to −12 eV. A shell may have gaps between its marks, so its centre is a mean and needn't be a level. Weight in a distant band can pull a mark far out, and the centre too.", "The U lowers the filled states of the shell that it acts on and raises the empty ones, so these figures depend on its size.", "Densities of states are of both spins, and are converged to about 5%, except beside narrow peaks and in dips. Those at the Fermi level are averaged over about 0.1 eV, so beside a steep edge they take in its tail.", "Most metals' empty p shells aren't projected on, so their neighbours' counts and shares take in part of that weight.", "The d shell of Ce is wide enough to take in part of the neighbours' states, so its weight in the filled states and at the Fermi level can be too high.", "These states are calculated without spin–orbit coupling, which would split Ce 4f and Hf 5d.", "The remaining notes are on the crystal's structure and ground state.", "r²SCAN+U can choose the wrong magnetic order, or give one to a crystal that really has none."], "caution": "The crystal's structure or ground state is in some doubt; see the notes after the results.", "structure": {"cell": {"a": 7.692, "b": 10.851, "c": 7.702}, "sites": [["Ce", "4a", 0, 0, 0], ["Ce", "8g", 0.2342, 0.2648, 0.25], ["Hf", "4b", 0, 0.5, 0], ["O", "4c", 0, 0.1382, 0.25], ["O", "4c", 0, 0.427, 0.25], ["O", "4c", 0, 0.8689, 0.25], ["O", "16h", 0.2047, 0.3746, 0.5312]], "relaxed_in": "r²SCAN+U (U = 1 eV on Ce)", "starting_structure": "a calculated one from the Alexandria database"}, "values": {"filled_shells": {"Ce 5d": {"electrons_per_atom": 1.2, "centre_eV": -4.62, "lower_mark_eV": -5.5, "upper_mark_eV": -3.3}, "Ce 4f": {"electrons_per_atom": 1.0, "centre_eV": -1.08, "lower_mark_eV": -3.9, "upper_mark_eV": 0.0}, "Hf 5d": {"electrons_per_atom": 1.7, "centre_eV": -4.96, "lower_mark_eV": -5.8, "upper_mark_eV": -3.6}, "O 2p": {"electrons_per_atom": 4.8, "centre_eV": -3.95, "lower_mark_eV": -5.4, "upper_mark_eV": -2.7}}, "states_at_the_fermi_level_per_eV_per_atom": 1.13, "mean_states_per_eV_per_atom_in_ranges_from_the_fermi_level": {"−1.5 to 0 eV": 0.12, "−0.3 to 0 eV": 0.61, "0 to 0.3 eV": 0.3, "0 to 1.5 eV": 0.36}, "shares_at_the_fermi_level_percent": {"Ce 4f": 98, "O 2p": 1}, "states_at_the_fermi_level_per_eV_per_atom_of_its_element": {"Ce 5d": 0.014, "Ce 4f": 4.08, "Hf 5d": 0.022, "O 2p": 0.019}}, "ground_state": {"method": "r²SCAN+U", "program": "dft", "energy_above_hull_meV_per_atom": 7, "magnetic_order": "ferromagnetic", "kind_of_order_is_decided_in_this_method": false}, "notes_on_the_results": {"notes": ["Within 1.5 eV of the Fermi level the density of states, per eV and atom and averaged over about 0.1 eV, is highest (1.54) at +1.35 eV. Unaveraged, it is under 0.002, as in a gap or a very light band, from about −2.33 to −0.23 eV.", "The remaining notes are on the crystal's structure and ground state.", "The magnetic order is undecided, since the lowest states are too close to rank with confidence.", "The electrons with a U may settle in several states, and this is the lowest that a search found in this cell.", "The ground state's Fermi level lies less than 0.1 eV below a gap of about 1.1 eV, with 2 holes between them for every 22 atoms.", "The crystal comes out as a metal with its U, which suits insulators: a U favours moments, and an order of charges or orbitals that would open a gap can be missed."]}, "run_times": {"this_property": ["r²SCAN+U single point with density of states (22 atoms, 180 k-points, 1,089-point k-mesh for the density of states, spin-polarised): 93 s on 16 vCPUs (AMD EPYC)."]}}